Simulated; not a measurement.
{"fragment": "F", "formula": "F", "covered_by": "B*, 26 in the cell, or 23.2 a nm²", "face": "Mo(110)", "about": "Part of a network of reactions for the thermal atomic layer deposition of Mo on itself. The slab was cut from the crystal at rev-vdW-DF2's lattice (a = 3.149 Å), and is 6.7 Å thick, with its lowest 50% of atoms held. In rev-vdW-DF2's tests of this slab with Cl, CO and an adatom, a finer k-mesh than the energies' moved an energy of adsorption by up to 0.03 eV (1.5%), a wider cell (where the site was the same) by 0.02 eV (0.8%), and more held layers by 0.02 eV (0.9%), where the percentages are of those energies' mean size. ", "method": "Plane-wave PAW DFT in our DFT code. rev-vdW-DF2 made the structures and vibrations, from starts that learned potentials proposed, and r²SCAN+rVV10, optB88-vdW and RPBE are single points on those structures. optB88-vdW is close kin to rev-vdW-DF2, so their agreement shows little. RPBE has no dispersion, so it binds large fragments too weakly, to the slab and to each other. A star marks what is adsorbed. Energies are electronic, with no zero-point energy unless they say so. PET-MAD ran with D3 dispersion. The slab is Mo64, with its lowest 32 atoms held, in a cell of 1.12 nm² by 22.5 Å, with a dipole correction. Its k-mesh is 2×2 shifted for structures and 3×3 for energies, which are extrapolated from a Gaussian smearing of 0.2 eV. Each energy had a search for lower electronic states. rev-vdW-DF2's also tested for a magnet, and the other methods have spin only where it found one. In a bond or a structure the slab's atoms are marked (s) and the layer's (l), and z is from the slab's highest atom under the layer alone. Atoms count as bonded within 1.22 times the sum of their covalent radii plus 0.1 Å, and hollows of different stacking aren't told apart. Wavenumbers are with the slab held still, so by the reduced mass the stretch of a bond to one of its atoms is too low, by up to about half where that atom is much the lighter. The layer is held still too, so the stretch of a heavy atom's bond to one of its light atoms can be several times too low. The layer serves as the surface. Its atoms stay near their places in the lowest arrangement found in which all touch the slab, and none of the slab's moves by over about 1.8 Å. Each energy is taken against that layer alone. Whatever the equation names is added to the whole layer. Whether such a layer would form, or last at a process's temperature, isn't tested here.", "the_layer_alone_in_rev-vdW-DF2": {"copies_by_their_bonds": {"B to 3 Mo": 22, "B to 4 Mo": 4}, "contacts_of_bonding_length_between_copies": {"B–B": 40}}, "known_errors": ["Against 9 binding energies of H, O and small molecules on Ru, Rh and Ir, derived from measurements, the mean absolute error was 0.33 eV (29% of the mean size) in rev-vdW-DF2, 0.49 (43%) in r²SCAN+rVV10, 0.33 (29%) in optB88-vdW and 0.29 (25%) in RPBE. In rev-vdW-DF2, all of them were too strong. RPBE's error is mostly that of NH₃ and two alkanes, which it binds too weakly or not at all. In rev-vdW-DF2, 7 differences between them of over 0.2 eV (0.61 on average) were 25% off, and 100% had the right sign. So rev-vdW-DF2 missed our pass mark (0.2 eV and 25%, with differences under 50% off and 85% right in sign). Trends between faces are barely tested. No measured case had a halogen, a precursor or a large ligand, or was on Mo or a compound.", "That check is of clean faces. Among spectators only two values were checked, water's binding among O on Ru and CO's barrier to burning among O on Rh (with 0.44 of a layer, against the measured 0.5), and the mean absolute error was 0.18 eV (20% of the mean size) in rev-vdW-DF2, 0.33 (37%) in r²SCAN+rVV10, 0.18 (21%) in optB88-vdW and 0.27 (30%) in RPBE. These are too few for a pass.", "A lower arrangement may exist. A fragment that is no step's reactant has seldom had such a start.", "Of 161 random states and tops on covered faces, a search twice as long from another seed found one lower by over 0.1 eV for 29 (18%), by 1.12 eV at most, and only a higher one for 25. It found one for 1 of the 2 that had none.", "In 14 random cases with no spin in the narrower cells, VASP's r²SCAN+rVV10 gave the saddles' heights over their two ends within 0.008 eV of this program's on average (1.0% of their mean size), and 0.04 eV at worst."], "search": "The learned potential PET-MAD relaxed 32 starts. Another learned potential relaxed the lowest again, with more starts. DFT relaxed 2 of the proposed structures.", "reaction": "F(g) → F*", "its_energy_eV": {"covered": {"rev-vdW-DF2": -5.07, "r²SCAN+rVV10": -4.93, "optB88-vdW": -5.02, "RPBE": -4.57, "range": "0.50 eV, 10% of their mean size (0.14 eV without RPBE)", "signs": "agree"}, "clean": {"rev-vdW-DF2": -5.18, "r²SCAN+rVV10": -5.14, "optB88-vdW": -5.18, "RPBE": -4.61}}, "rise_from_the_clean_face_eV": {"rev-vdW-DF2": 0.12, "r²SCAN+rVV10": 0.22, "optB88-vdW": 0.15, "RPBE": 0.04, "range": "0.18 eV, 136% of their mean size (0.10 eV without RPBE)", "signs": "agree"}, "in_rev-vdW-DF2": {"bonded": "F to 1 B", "bonded_on_the_clean_face": "F to 3 Mo", "bonds_to_the_slab_Å": {"F1–B(l)": [1.34]}, "bader_charge_e": -0.82, "work_function_eV": {"the_layer_alone": 5.95, "with_it": 6.02}, "structure_Å": "F1 0.00 0.00 2.74; B(l) 0.49 -0.35 1.54"}, "run_times": ["a search for a fragment's layers with the learned potential PET-MAD (90 atoms): 1,291 s on 16 vCPUs (AMD EPYC).", "anneals by molecular dynamics, and relaxations with a learned potential, and not DFT (90 atoms): 108 s on one shared H100.", "relaxations with a learned potential, and not DFT, 2 runs (90 to 91 atoms): 1 to 4 s each on one shared H100.", "rev-vdW-DF2 relaxation of a slab in our DFT code, 7 runs (90 to 91 atoms): 45 to 350 s each on 16 vCPUs (AMD EPYC, Intel Xeon).", "rev-vdW-DF2 single point on a slab in our DFT code, with a search for lower electronic states, 3 runs (90 to 91 atoms): 88 to 360 s each on 16 vCPUs (AMD EPYC, Intel Xeon).", "a search for a fragment's poses with the learned potential PET-MAD (91 atoms): 103 s on 16 vCPUs (Intel Xeon).", "r²SCAN+rVV10 single point on a slab in our DFT code, with a search for lower electronic states, 2 runs (90 to 91 atoms): 150 to 616 s each on 16 vCPUs (AMD EPYC, Intel Xeon).", "optB88-vdW single point on a slab in our DFT code, with a search for lower electronic states, 2 runs (90 to 91 atoms): 36 to 56 s each on 16 vCPUs (AMD EPYC).", "RPBE single point on a slab in our DFT code, with a search for lower electronic states, 2 runs (90 to 91 atoms): 41 to 151 s each on 16 vCPUs (AMD EPYC, Intel Xeon).", "rev-vdW-DF2 force constants of an adsorbate by finite differences in our DFT code (91 atoms): 127 s on 16 vCPUs (AMD EPYC)."]}